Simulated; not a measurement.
{"material": "amorphous SiO₂/largely crystalline HfO₂ with an oxide layer of 75% Ba and 25% Ga", "family": "dipole layers between amorphous silica and largely crystalline hafnia", "design": {"dopant": "Ba", "codopant": "Ga", "share": 25}, "added_cations_1e14_per_cm2": {"Ba": 5.44, "Ga": 1.81}, "method": "Learned potentials made this structure. NEP89 quenched the two films, and PET-MAD relaxed them, and then, with every mass set to 25 u, melted the middle of the stack at 5000 K, held it at 3200 K for 4.5 ps, cooled it to 1400 K in 9 ps and then to 100 K, and relaxed it. r²SCAN at 500 eV (PAW, Γ point, dipole correction) then relaxed it for up to 12 steps, towards 0.12 eV/Å. Atoms tagged 0 stayed where the potentials put them, and those tagged 2 moved as one body. The undoped stacks' and crystalline oxides' values were calculated beforehand in the DFT code, with the same PAW files. A threshold shift is the vacuum step of a blank, which is the same stack with a layer of HfO₂, less this stack's.", "check_against_measurements": "This method missed its check: for six elements, differences between mean shifts were 0.32 V off, where 0.25 was allowed and predicting no change gives 0.44. That supports a large change's direction, and not its size. The other quantities are unchecked. No measured shift was compared for Ba. No measured shift was compared for Ga.", "limits": "There is no silicon channel, gate metal or fixed charge, and the layer was put at the interface by hand. The potentials have no explicit long-range electrostatics. PET-MAD's energies favour large dipoles more than r²SCAN's do, so it probably exaggerates differences between layers. The slab's free faces can set its gap. The melt's height is fixed by an assumed volume for each oxide, which the added thickness mostly repeats.", "note": "This is one small glass. Its step scatters from glass to glass by 0.6 to 1.2 V, depending on the layer, so only the mean of many is a prediction. A state's shares are as the DFT code divides it among the atoms, and another division would give other shares.", "zero_of_the_shifts": "The blank only adds HfO₂ to HfO₂, which should shift nothing, yet its vacuum step lies 0.26 ± 0.05 V from that of the stack with no layer, for an unknown cause. So the zero of these shifts is unsure by about that much, and those from the blank were mostly more negative than the measured ones.", "threshold_shift_of_all_cells_V": {"mean": -0.986, "standard_error": 0.088, "cells": 128, "mean_from_the_stack_with_no_layer": -0.721}, "r2SCAN": {"vacuum_step_hafnia_less_silica_eV": -0.897, "slab_gap_eV": 3.618, "highest_filled_state_shares": {"Si": 0.0, "O": 0.92, "Hf": 0.01, "Ga": 0.01, "Ba": 0.06}, "lowest_empty_state_shares": {"Si": 0.03, "O": 0.56, "Hf": 0.28, "Ga": 0.04, "Ba": 0.09}, "threshold_shift_V": -1.124, "largest_force_left_eV_per_angstrom": 0.106, "dopants": {"Ba": {"effective_coordination_number": 5.05, "oxygen_bond_angstrom": 2.682, "share_of_its_oxygens_on_Si": 0.34, "share_of_its_oxygens_on_Hf": 0.66}, "Ga": {"effective_coordination_number": 4.28, "oxygen_bond_angstrom": 1.879, "share_of_its_oxygens_on_Si": 0.33, "share_of_its_oxygens_on_Hf": 0.56}}, "Si_O_Si_bridges": 44, "oxygens_on_one_Si": 8, "O_O_bonds": 0}, "structure_from_the_learned_potentials": {"cell_angstrom": [10.5, 10.5, 29.0], "elements": "Si O O Si O O Si O O O O O O O O O O O Si Si O Si O O O O Si Si O O Si O O Si Si O Si O Si Si O O O O Si Si O O O O O O O Si Si O O O Si Si Si O O Si O O O Si O O O Si O Hf Hf O Hf O O O Hf O O Hf O O O O O O Hf Hf Hf O O O O Hf O Hf Hf O O Hf Hf O O Hf O Hf Hf O Hf O Hf O Hf O O O O O Hf O O Hf O O O Hf O O O O O O O O O O O Hf O Hf O O Ga O Ba Ba O O O O Ba O Ba Ba Ga Ba O", "tags": "11011001011100100110111101100100010001010000011110010010001101101000101011122212211221222112121122221112122112222112111122112212112121122122111211111111111111111", "positions_angstrom": [[2.841, 9.216, 10.75], [3.484, 6.524, 9.657], [6.627, 9.704, 5.207], [9.516, 2.115, 11.847], [4.203, 10.28, 13.866], [6.718, 4.893, 7.401], [4.509, 2.993, 8.114], [5.865, 2.956, 9.019], [7.6, 8.615, 7.499], [9.201, 3.263, 12.898], [7.343, 4.788, 9.995], [6.887, 10.118, 9.833], [5.556, 5.339, 5.064], [1.045, 4.351, 5.725], [3.962, 9.663, 9.646], [8.348, 3.036, 8.065], [1.243, 9.675, 5.338], [9.239, 5.983, 11.352], [0.256, 6.006, 10.719], [0.204, 8.68, 6.115], [3.192, 8.097, 11.854], [6.875, 0.173, 11.406], [2.577, 0.019, 11.652], [0.076, 6.942, 9.433], [4.457, 6.346, 7.184], [6.769, 9.399, 12.334], [2.396, 7.105, 12.909], [7.862, 9.688, 6.284], [9.864, 2.401, 6.028], [0.827, 4.614, 10.196], [4.021, 10.445, 8.224], [7.293, 3.114, 5.616], [2.915, 6.08, 5.091], [0.736, 3.104, 9.67], [3.371, 5.82, 8.246], [4.822, 3.277, 6.535], [7.117, 3.914, 8.645], [9.242, 9.204, 9.672], [1.555, 5.878, 5.98], [7.708, 6.162, 10.805], [3.652, 4.265, 8.664], [3.831, 10.454, 5.103], [1.917, 5.953, 7.562], [3.85, 1.557, 8.313], [6.113, 4.17, 6.062], [1.986, 1.48, 11.802], [7.403, 7.41, 9.823], [5.301, 2.155, 14.23], [8.234, 1.058, 11.762], [1.891, 1.73, 5.956], [5.171, 9.845, 7.242], [1.973, 2.334, 10.412], [8.015, 0.734, 6.773], [0.844, 2.901, 6.461], [4.555, 1.214, 13.157], [9.223, 9.119, 5.606], [2.683, 10.059, 7.388], [0.941, 3.118, 8.074], [0.148, 8.536, 9.237], [7.727, 8.866, 9.158], [2.395, 0.167, 5.902], [1.184, 6.406, 11.962], [5.542, 1.08, 11.814], [8.362, 2.306, 6.594], [1.398, 9.031, 10.07], [4.749, 7.971, 5.185], [0.517, 7.113, 5.723], [4.431, 6.442, 5.569], [6.806, 6.327, 12.154], [0.293, 8.938, 7.722], [9.867, 2.483, 10.278], [5.069, 9.499, 5.643], [2.703, 1.733, 18.935], [9.435, 10.4, 18.248], [4.958, 9.448, 15.519], [3.75, 9.092, 22.117], [4.867, 7.344, 22.405], [6.232, 0.341, 23.878], [6.625, 3.273, 16.213], [3.748, 5.597, 22.117], [4.865, 0.342, 22.403], [9.431, 10.243, 16.154], [8.728, 8.101, 13.973], [7.531, 9.086, 23.506], [3.75, 2.094, 22.115], [10.262, 7.316, 20.269], [9.0, 5.59, 22.117], [6.276, 2.086, 21.919], [8.675, 0.336, 23.928], [10.41, 5.686, 18.101], [8.079, 8.725, 15.814], [2.282, 9.091, 23.51], [0.862, 5.535, 19.766], [3.426, 3.844, 23.929], [2.248, 7.028, 19.436], [7.961, 0.174, 19.604], [8.675, 3.835, 23.927], [4.864, 3.845, 22.403], [8.68, 7.338, 23.934], [7.527, 2.086, 23.504], [4.214, 0.447, 18.587], [0.256, 8.921, 18.101], [4.63, 5.736, 18.243], [2.279, 2.093, 23.505], [3.872, 7.683, 18.375], [0.983, 3.843, 23.879], [9.001, 9.086, 22.116], [1.186, 8.808, 19.832], [5.372, 9.149, 18.119], [10.119, 7.338, 22.409], [10.115, 3.838, 22.404], [1.03, 9.081, 21.926], [7.53, 5.587, 23.506], [0.225, 0.221, 20.143], [6.656, 9.174, 19.764], [3.431, 7.345, 23.936], [0.882, 2.204, 19.682], [7.502, 7.346, 19.978], [10.085, 1.832, 18.211], [4.141, 0.589, 16.488], [6.278, 9.084, 21.922], [6.238, 7.338, 23.879], [3.892, 3.648, 18.573], [5.13, 4.031, 20.239], [6.233, 3.841, 23.877], [2.279, 5.593, 23.509], [5.162, 0.127, 20.301], [1.026, 2.086, 21.921], [2.828, 9.44, 18.864], [8.772, 6.775, 18.341], [6.277, 5.588, 21.921], [8.538, 6.808, 16.352], [1.028, 5.587, 21.923], [10.208, 3.8, 20.312], [3.743, 3.59, 16.602], [3.425, 0.344, 23.928], [8.999, 2.085, 22.113], [3.692, 8.055, 16.391], [0.988, 7.337, 23.884], [0.984, 0.343, 23.879], [8.051, 8.773, 17.944], [6.068, 5.818, 19.816], [4.96, 7.514, 20.212], [10.115, 0.337, 22.404], [3.186, 2.108, 12.737], [6.168, 7.867, 14.818], [7.075, 7.875, 13.178], [1.534, 7.749, 14.096], [8.054, 1.875, 14.865], [1.471, 9.659, 15.607], [0.461, 1.407, 12.378], [3.428, 5.966, 13.366], [6.738, 10.252, 15.733], [2.125, 4.036, 19.436], [9.94, 5.909, 14.217], [7.528, 5.222, 18.633], [5.142, 5.453, 15.453], [7.538, 2.695, 19.51], [5.062, 2.308, 16.162], [4.292, 4.842, 11.297], [5.26, 2.152, 18.296]]}, "structure_after_r2SCAN": {"cell_angstrom": [10.5, 10.5, 29.0], "elements": "Si O O Si O O Si O O O O O O O O O O O Si Si O Si O O O O Si Si O O Si O O Si Si O Si O Si Si O O O O Si Si O O O O O O O Si Si O O O Si Si Si O O Si O O O Si O O O Si O Hf Hf O Hf O O O Hf O O Hf O O O O O O Hf Hf Hf O O O O Hf O Hf Hf O O Hf Hf O O Hf O Hf Hf O Hf O Hf O Hf O O O O O Hf O O Hf O O O Hf O O O O O O O O O O O Hf O Hf O O Ga O Ba Ba O O O O Ba O Ba Ba Ga Ba O", "tags": "11011001011100100110111101100100010001010000011110010010001101101000101011122212211221222112121122221112122112222112111122112212112121122122111211111111111111111", "positions_angstrom": [[2.843, 9.262, 10.758], [3.482, 6.516, 9.656], [6.627, 9.704, 5.207], [9.544, 2.128, 11.78], [4.326, 10.407, 13.763], [6.718, 4.893, 7.401], [4.509, 2.993, 8.114], [5.865, 2.961, 9.017], [7.6, 8.615, 7.499], [9.228, 3.341, 12.748], [7.349, 4.799, 9.988], [6.92, 10.178, 9.742], [5.556, 5.339, 5.064], [1.045, 4.351, 5.725], [3.965, 9.691, 9.652], [8.348, 3.036, 8.065], [1.243, 9.675, 5.338], [9.26, 6.018, 11.318], [0.276, 6.019, 10.701], [0.204, 8.68, 6.115], [3.215, 8.139, 11.838], [6.9, 0.227, 11.318], [2.581, 0.054, 11.678], [0.14, 6.962, 9.418], [4.457, 6.346, 7.184], [6.707, 9.434, 12.203], [2.438, 7.113, 12.856], [7.862, 9.688, 6.284], [9.864, 2.401, 6.028], [0.801, 4.606, 10.197], [4.021, 10.445, 8.224], [7.293, 3.114, 5.616], [2.915, 6.08, 5.091], [0.756, 3.103, 9.659], [3.371, 5.82, 8.246], [4.822, 3.277, 6.535], [7.117, 3.914, 8.645], [9.249, 9.197, 9.678], [1.555, 5.878, 5.98], [7.729, 6.176, 10.792], [3.652, 4.265, 8.664], [3.831, 10.454, 5.103], [1.917, 5.953, 7.562], [3.85, 1.557, 8.313], [6.113, 4.17, 6.062], [2.024, 1.532, 11.781], [7.4, 7.425, 9.815], [5.416, 2.322, 14.05], [8.276, 1.058, 11.73], [1.891, 1.73, 5.956], [5.171, 9.845, 7.242], [2.012, 2.35, 10.377], [8.015, 0.734, 6.773], [0.844, 2.901, 6.461], [4.652, 1.331, 13.044], [9.223, 9.119, 5.606], [2.683, 10.059, 7.388], [0.941, 3.118, 8.074], [0.165, 8.558, 9.246], [7.738, 8.876, 9.147], [2.395, 0.167, 5.902], [1.213, 6.426, 11.932], [5.587, 1.176, 11.673], [8.362, 2.306, 6.594], [1.399, 9.103, 10.071], [4.749, 7.971, 5.185], [0.517, 7.113, 5.723], [4.431, 6.442, 5.569], [6.847, 6.359, 12.152], [0.293, 8.938, 7.722], [9.9, 2.419, 10.205], [5.069, 9.499, 5.643], [2.902, 1.965, 18.774], [9.631, 10.628, 18.01], [5.141, 9.631, 15.425], [3.947, 9.316, 21.866], [5.064, 7.568, 22.155], [6.429, 0.565, 23.627], [6.732, 3.541, 16.006], [3.945, 5.821, 21.866], [5.062, 0.566, 22.152], [9.624, 10.454, 15.919], [8.873, 8.256, 13.758], [7.728, 9.31, 23.256], [3.947, 2.319, 21.864], [10.424, 7.533, 20.013], [9.197, 5.814, 21.867], [6.473, 2.311, 21.669], [8.872, 0.56, 23.677], [10.585, 5.919, 17.832], [8.264, 8.95, 15.59], [2.479, 9.315, 23.259], [1.02, 5.747, 19.505], [3.623, 4.068, 23.679], [2.406, 7.237, 19.19], [8.151, 0.41, 19.36], [8.872, 4.059, 23.676], [5.061, 4.069, 22.152], [8.876, 7.562, 23.683], [7.724, 2.31, 23.253], [4.374, 0.67, 18.373], [0.441, 9.13, 17.854], [4.811, 5.947, 18.014], [2.476, 2.317, 23.254], [4.033, 7.884, 18.165], [1.18, 4.067, 23.628], [9.198, 9.31, 21.866], [1.36, 9.025, 19.586], [5.537, 9.369, 17.84], [10.316, 7.562, 22.158], [10.312, 4.062, 22.153], [1.227, 9.305, 21.675], [7.727, 5.811, 23.256], [0.398, 0.44, 19.885], [6.843, 9.409, 19.503], [3.628, 7.569, 23.685], [1.059, 2.437, 19.434], [7.668, 7.581, 19.745], [10.289, 2.056, 17.94], [4.265, 0.797, 16.292], [6.475, 9.308, 21.671], [6.435, 7.562, 23.629], [4.064, 3.862, 18.347], [5.318, 4.248, 19.996], [6.43, 4.065, 23.627], [2.476, 5.817, 23.258], [5.374, 0.353, 20.051], [1.223, 2.31, 21.671], [3.015, 9.656, 18.675], [8.954, 7.012, 18.138], [6.474, 5.812, 21.67], [8.684, 7.033, 16.162], [1.224, 5.811, 21.673], [10.382, 4.023, 20.062], [3.855, 3.785, 16.391], [3.622, 0.568, 23.677], [9.196, 2.31, 21.863], [3.824, 8.229, 16.19], [1.185, 7.562, 23.634], [1.181, 0.567, 23.628], [8.236, 9.009, 17.724], [6.253, 6.038, 19.572], [5.143, 7.743, 19.964], [10.312, 0.561, 22.153], [3.242, 2.187, 12.667], [6.342, 8.053, 14.726], [7.195, 7.969, 13.062], [1.594, 7.743, 14.061], [8.214, 2.106, 14.787], [1.652, 9.826, 15.355], [0.5, 1.475, 12.366], [3.474, 5.968, 13.278], [6.92, 10.474, 15.542], [2.265, 4.26, 19.126], [10.066, 6.003, 14.238], [7.738, 5.436, 18.433], [5.265, 5.672, 15.272], [7.7, 2.911, 19.275], [5.192, 2.528, 15.958], [4.394, 4.827, 11.271], [5.431, 2.362, 18.047]]}, "run_times": ["melt and quench of 2 cells with the learned potential PET-MAD, 64 runs (161 atoms): 2,061 to 5,702 s each on 4 vCPUs (AMD EPYC, Intel Xeon).", "r²SCAN relaxation, 128 runs (161 atoms): 118 to 1,322 s each on 16 vCPUs (AMD EPYC, Intel Xeon).", "HSE06 single point, 4 runs (161 atoms): 533 to 965 s each on 16 vCPUs (AMD EPYC, Intel Xeon)."]}